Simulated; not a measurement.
{"formula": "Nb4CuSi", "space_group": "P4/mcc", "property": "plasma frequency and Fermi velocity", "method": {"name": "r²SCAN", "program": "The DFT code and BoltzTraP2 26.3.1", "known_error": "In our tests on 28 metals, its plasma frequencies missed the measured ones by 13% in the median and were mostly too high, most of all in the magnets Fe and FeSn, at 1.7 and 2.6 times the measured."}, "notes": ["BoltzTraP2 interpolated the bands from 273 irreducible k-points. The sums over the Fermi surface are at 300 K, without spin–orbit coupling. The plasma frequency is Drude's, unscreened. All electrons are taken to have one mean free path λ, which isn't calculated. Correlations that make electrons heavier are left out."], "structure": {"cell": {"a": 6.209, "c": 5.029}, "sites": [["Nb", "8m", 0.1591, 0.3416, 0], ["Cu", "2a", 0, 0, 0.25], ["Si", "2c", 0.5, 0.5, 0.25]], "relaxed_in": "r²SCAN", "starting_structure": "a calculated one from the Materials Project"}, "values": {"plasma_frequency_eV": 3.1, "rms_fermi_velocity_1e5_m_per_s": 2.64, "resistivity_times_mean_free_path_1e-16_ohm_m2": 14.7, "lowest_plasma_frequency_eV": 2.55, "highest_plasma_frequency_eV": 3.98, "resistivity_times_mean_free_path_along_best_axis_1e-16_ohm_m2": 9.24, "resistivity_times_mean_free_path_along_worst_axis_1e-16_ohm_m2": 20.7}, "ground_state": {"method": "r²SCAN", "program": "dft", "energy_above_hull_meV_per_atom": 52, "magnetic_order": "none"}, "notes_on_the_results": {"notes": ["The plasma frequency is 2.55 eV in the ab plane and 3.98 along c, with a root mean square of 3.10.", "The resistivity times λ is 20.7 × 10⁻¹⁶ Ω m² in the ab plane and 9.24 along c, with a harmonic mean of 14.7."]}, "run_times": {"this_property": ["r²SCAN single point with band energies (12 atoms, 250 k-points, bands at 54 k-points): 23 s on 4 vCPUs (AMD EPYC).", "r²SCAN single point with band energies, 4 runs (12 atoms, 250 k-points): from 9 s (bands at 120 k-points) to 23 s (bands at 320 k-points) on 16 vCPUs (AMD EPYC), summing to 61 s.", "BoltzTraP2, band interpolation and Boltzmann transport, 3 runs (12 atoms): from 3 s (9 bands, 273 irreducible k-points) to 5 s (9 bands, 54 irreducible k-points) on 4 vCPUs (AMD EPYC), summing to 12 s.", "Together these used 19 vCPU-minutes."]}}